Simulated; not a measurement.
{"material": "amorphous SiO₂/largely crystalline HfO₂ with an oxide layer of 75% Sn and 25% Tm", "family": "dipole layers between amorphous silica and largely crystalline hafnia", "design": {"dopant": "Sn", "codopant": "Tm", "share": 25}, "added_cations_1e14_per_cm2": {"Sn": 5.44, "Tm": 1.81}, "method": "Learned potentials made this structure. NEP89 quenched the two films, and PET-MAD relaxed them, and then, with every mass set to 25 u, melted the middle of the stack at 5000 K, held it at 3200 K for 4.5 ps, cooled it to 1400 K in 9 ps and then to 100 K, and relaxed it. r²SCAN in our DFT code at 500 eV (PAW, Γ point, dipole correction) then relaxed it for up to 12 steps, towards 0.12 eV/Å. Atoms tagged 0 stayed where the potentials put them, and those tagged 2 moved as one body. The undoped stacks' and crystalline oxides' values were calculated beforehand in our DFT code, with the same PAW files. A threshold shift is the vacuum step of a blank, which is the same stack with a layer of HfO₂, less this stack's. The learned potential is poor for open 4f shells, so it melted Lu in place of Tm, and only the DFT relaxation tells the two apart. There Tm is trivalent, with its 4f electrons held in the core, so their levels are left out of the gap.", "check_against_measurements": "This method missed its check: for six elements, differences between mean shifts were 0.32 V off, where 0.25 was allowed and predicting no change gives 0.44. That supports a large change's direction, and not its size. The other quantities are unchecked. No measured shift was compared for Sn. No measured shift was compared for Tm.", "limits": "There is no silicon channel, gate metal or fixed charge, and the layer was put at the interface by hand. The potentials have no explicit long-range electrostatics. PET-MAD's energies favour large dipoles more than r²SCAN's do, so it probably exaggerates differences between layers. The slab's free faces can set its gap. The melt's height is fixed by an assumed volume for each oxide, which the added thickness mostly repeats.", "note": "This is one small glass. Its step scatters from glass to glass by 0.6 to 1.2 V, depending on the layer, so only the mean of many is a prediction. A state's shares are as our DFT code divides it among the atoms, and another division would give other shares.", "caution": "Some of these results are doubtful; see the notes after them.", "zero_of_the_shifts": "The blank only adds HfO₂ to HfO₂, which should shift nothing, yet its vacuum step lies 0.26 ± 0.05 V from that of the stack with no layer, for an unknown cause. So the zero of these shifts is unsure by about that much, and those from the blank were mostly more negative than the measured ones. This layer's mean shift is negative from the blank and positive from the stack with no layer, so the calculation doesn't show which way it moves a threshold.", "threshold_shift_of_all_cells_V": {"mean": -0.07, "standard_error": 0.075, "cells": 117, "mean_from_the_stack_with_no_layer": 0.19}, "r2SCAN": {"vacuum_step_hafnia_less_silica_eV": -0.812, "slab_gap_eV": 3.302, "highest_filled_state_shares": {"O": 0.95, "Si": 0.02, "Hf": 0.02, "Tm": 0.01, "Sn": 0.0}, "lowest_empty_state_shares": {"O": 0.6, "Si": 0.05, "Hf": 0.06, "Tm": 0.01, "Sn": 0.28}, "threshold_shift_V": -0.712, "largest_force_left_eV_per_angstrom": 0.095, "dopants": {"Sn": {"effective_coordination_number": 5.11, "oxygen_bond_angstrom": 2.026, "share_of_its_oxygens_on_Si": 0.24, "share_of_its_oxygens_on_Hf": 0.69}, "Tm": {"effective_coordination_number": 4.82, "oxygen_bond_angstrom": 2.165, "share_of_its_oxygens_on_Si": 0.91, "share_of_its_oxygens_on_Hf": 0.18}}, "Si_O_Si_bridges": 40, "oxygens_on_one_Si": 17, "O_O_bonds": 0}, "structure_from_the_learned_potentials": {"cell_angstrom": [10.5, 10.5, 29.0], "elements": "O Si Si O O O Si O O O O Si O Si Si O Si Si O O O Si Si O O O O O O O O O Si O O O Si Si O O O Si O O O O Si O Si O Si O O O O Si O O Si Si O O Si Si O O Si O Si O O O Hf O O Hf O O Hf O O O Hf Hf Hf O O Hf O O Hf O O Hf O O O Hf O O O O O O Hf Hf O O O O O O O O O O O Hf Hf O O O O O O Hf Hf O O Hf O O Hf Hf Hf O O O O Hf O Hf Hf Hf Tm Sn O O O Sn O O O O O O O Sn O Tm Sn Sn O O O O Sn", "tags": "11011110011110101111101110110111100101000000001100000110011111001001000012212211222112212211122211111112211121121222122111212212221122222111122111111111111111111111111", "positions_angstrom": [[1.64, 2.92, 9.766], [2.236, 8.489, 9.229], [0.545, 3.571, 8.758], [3.603, 0.633, 15.027], [10.02, 4.29, 9.86], [7.386, 4.632, 14.854], [4.261, 2.044, 11.649], [4.433, 6.752, 5.171], [5.133, 9.379, 5.667], [9.342, 9.762, 10.725], [4.854, 5.503, 9.448], [8.668, 4.978, 10.427], [0.465, 0.929, 9.696], [8.955, 9.348, 6.807], [2.702, 5.523, 14.287], [5.259, 4.156, 5.227], [0.588, 3.446, 15.203], [0.253, 9.291, 11.502], [8.609, 4.954, 12.058], [4.606, 1.268, 10.24], [7.902, 1.987, 12.504], [8.358, 6.497, 8.061], [5.05, 1.407, 14.625], [1.118, 0.118, 11.931], [0.09, 2.409, 11.947], [4.256, 7.725, 7.608], [8.73, 6.45, 9.65], [9.706, 0.818, 13.863], [6.817, 6.023, 7.985], [4.968, 1.31, 12.952], [10.286, 6.988, 16.503], [10.38, 8.393, 12.737], [4.887, 10.41, 9.357], [9.848, 2.943, 7.784], [9.446, 10.3, 8.021], [5.063, 2.886, 15.271], [4.066, 5.213, 5.605], [1.223, 1.747, 10.946], [5.896, 3.523, 7.637], [5.955, 1.586, 5.712], [10.474, 4.151, 5.494], [6.244, 3.152, 6.091], [1.408, 8.662, 7.844], [2.59, 8.597, 5.604], [10.284, 9.016, 5.882], [8.441, 7.936, 7.381], [7.864, 5.517, 13.473], [8.18, 1.287, 9.799], [6.064, 0.06, 6.325], [7.864, 3.404, 5.905], [1.165, 8.214, 6.311], [2.559, 4.74, 5.157], [1.379, 4.453, 7.66], [6.092, 9.719, 10.181], [6.39, 0.643, 15.17], [1.242, 4.994, 6.109], [0.971, 6.608, 6.14], [2.718, 6.901, 9.352], [9.404, 2.225, 13.043], [9.478, 0.386, 9.487], [3.464, 9.563, 9.371], [7.204, 4.347, 9.882], [9.262, 3.897, 6.569], [3.867, 6.323, 8.398], [8.948, 8.961, 15.394], [5.434, 0.229, 7.825], [4.122, 8.143, 6.01], [1.171, 8.556, 10.408], [6.134, 4.733, 8.698], [9.126, 5.378, 7.211], [7.634, 10.082, 6.168], [3.843, 5.244, 7.204], [8.93, 5.51, 16.282], [5.528, 7.639, 22.026], [5.526, 10.362, 21.832], [0.088, 2.476, 18.04], [9.027, 7.638, 22.024], [7.279, 5.153, 23.787], [0.259, 7.471, 18.509], [7.367, 8.994, 20.045], [9.03, 10.362, 21.833], [0.276, 2.712, 23.837], [9.027, 3.86, 23.414], [8.902, 4.742, 19.792], [3.863, 2.178, 18.554], [3.776, 5.153, 23.788], [9.025, 2.388, 22.024], [0.064, 7.884, 14.67], [3.776, 7.961, 23.839], [7.277, 2.711, 23.843], [9.077, 10.127, 19.673], [0.4, 1.064, 19.793], [2.091, 3.212, 18.236], [9.028, 9.109, 23.416], [0.278, 7.961, 23.839], [0.278, 10.404, 23.79], [9.091, 6.094, 18.365], [2.009, 4.809, 19.683], [2.029, 6.294, 18.314], [3.655, 8.96, 19.669], [8.944, 1.049, 18.112], [7.344, 0.964, 20.214], [1.532, 8.967, 17.902], [0.276, 5.154, 23.788], [2.028, 3.859, 23.414], [5.583, 4.699, 16.116], [3.714, 0.991, 20.186], [8.654, 3.544, 17.924], [7.277, 10.402, 23.79], [3.834, 6.231, 20.19], [7.166, 3.652, 20.016], [9.029, 5.113, 21.83], [2.66, 0.666, 17.843], [2.028, 10.362, 21.833], [5.528, 5.113, 21.831], [5.528, 2.388, 22.027], [1.891, 4.049, 14.475], [5.528, 3.86, 23.414], [7.277, 6.524, 22.314], [3.827, 8.175, 16.522], [5.658, 8.329, 18.406], [3.825, 3.662, 19.978], [2.028, 2.387, 22.025], [0.882, 1.959, 15.796], [3.777, 2.712, 23.84], [3.777, 1.273, 22.316], [5.448, 4.832, 19.701], [7.278, 7.961, 23.841], [2.026, 5.113, 21.831], [2.027, 9.109, 23.415], [9.028, 8.67, 18.22], [4.03, 5.452, 15.258], [0.276, 6.523, 22.313], [5.528, 9.109, 23.416], [0.276, 1.273, 22.314], [2.027, 7.639, 22.023], [3.777, 10.403, 23.791], [0.289, 8.963, 20.049], [3.209, 5.679, 12.781], [1.955, 10.127, 19.633], [1.651, 6.675, 14.628], [7.276, 1.273, 22.316], [3.777, 6.524, 22.313], [5.564, 9.926, 19.755], [4.918, 5.472, 11.792], [7.301, 0.354, 11.321], [0.304, 6.19, 20.214], [0.049, 4.198, 16.528], [5.618, 3.381, 17.923], [7.231, 2.16, 18.557], [4.853, 5.66, 17.921], [9.06, 6.307, 14.307], [0.138, 3.721, 19.651], [4.853, 3.495, 11.552], [6.507, 6.145, 12.921], [2.634, 1.918, 11.894], [1.358, 9.552, 14.976], [2.739, 9.746, 16.404], [9.797, 3.372, 14.159], [1.571, 0.852, 13.956], [8.005, 10.283, 14.435], [3.821, 7.351, 18.336], [7.236, 9.612, 12.783], [7.096, 6.181, 16.872], [5.603, 0.868, 18.306], [7.151, 6.199, 20.08], [7.428, 7.489, 18.495]]}, "structure_after_r2SCAN": {"cell_angstrom": [10.5, 10.5, 29.0], "elements": "O Si Si O O O Si O O O O Si O Si Si O Si Si O O O Si Si O O O O O O O O O Si O O O Si Si O O O Si O O O O Si O Si O Si O O O O Si O O Si Si O O Si Si O O Si O Si O O O Hf O O Hf O O Hf O O O Hf Hf Hf O O Hf O O Hf O O Hf O O O Hf O O O O O O Hf Hf O O O O O O O O O O O Hf Hf O O O O O O Hf Hf O O Hf O O Hf Hf Hf O O O O Hf O Hf Hf Hf Tm Sn O O O Sn O O O O O O O Sn O Tm Sn Sn O O O O Sn", "tags": "11011110011110101111101110110111100101000000001100000110011111001001000012212211222112212211122211111112211121121222122111212212221122222111122111111111111111111111111", "positions_angstrom": [[1.661, 2.87, 9.738], [2.212, 8.478, 9.222], [0.545, 3.571, 8.758], [3.632, 0.459, 14.621], [10.062, 4.299, 9.86], [7.246, 4.549, 14.465], [4.16, 2.102, 11.439], [4.433, 6.752, 5.171], [5.133, 9.379, 5.667], [9.249, 9.703, 10.555], [4.854, 5.494, 9.436], [8.679, 4.962, 10.354], [-0.056, 1.342, 9.807], [8.955, 9.348, 6.807], [2.6, 5.569, 13.92], [5.259, 4.156, 5.227], [0.644, 3.497, 15.095], [0.112, 9.286, 11.341], [8.612, 4.903, 11.963], [4.476, 1.429, 9.992], [7.909, 2.141, 12.368], [8.358, 6.497, 8.061], [5.033, 1.304, 14.32], [0.953, 0.164, 11.715], [0.213, 2.52, 12.164], [4.256, 7.725, 7.608], [8.743, 6.449, 9.637], [9.62, 0.938, 13.848], [6.817, 6.023, 7.985], [5.11, 1.248, 12.583], [10.199, 6.765, 16.176], [10.224, 8.428, 12.597], [4.775, 10.464, 9.305], [9.848, 2.943, 7.784], [9.446, 10.3, 8.021], [4.873, 2.793, 14.886], [4.066, 5.213, 5.605], [1.078, 1.796, 10.93], [5.896, 3.523, 7.637], [5.955, 1.586, 5.712], [10.474, 4.151, 5.494], [6.244, 3.152, 6.091], [1.408, 8.662, 7.844], [2.59, 8.597, 5.604], [10.284, 9.016, 5.882], [8.441, 7.936, 7.381], [7.768, 5.564, 13.225], [7.773, 1.15, 9.698], [6.064, 0.06, 6.325], [7.864, 3.404, 5.905], [1.165, 8.214, 6.311], [2.559, 4.74, 5.157], [1.379, 4.453, 7.66], [5.796, 9.774, 10.333], [6.403, 0.689, 14.942], [1.242, 4.994, 6.109], [0.971, 6.608, 6.14], [2.739, 6.906, 9.364], [9.343, 2.359, 13.052], [9.187, 0.421, 9.466], [3.36, 9.626, 9.311], [7.237, 4.306, 9.822], [9.262, 3.897, 6.569], [3.867, 6.323, 8.398], [8.954, 8.94, 15.295], [5.434, 0.229, 7.825], [4.122, 8.143, 6.01], [1.147, 8.516, 10.391], [6.134, 4.733, 8.698], [9.126, 5.378, 7.211], [7.634, 10.082, 6.168], [3.843, 5.244, 7.204], [8.888, 5.242, 15.942], [5.488, 7.386, 21.586], [5.487, 10.109, 21.393], [0.08, 2.229, 17.685], [8.988, 7.385, 21.585], [7.24, 4.899, 23.348], [0.231, 7.228, 18.134], [7.316, 8.764, 19.633], [8.99, 10.109, 21.393], [0.237, 2.459, 23.398], [8.988, 3.606, 22.974], [8.857, 4.474, 19.38], [3.844, 1.958, 18.144], [3.737, 4.9, 23.348], [8.986, 2.135, 21.585], [-0.019, 7.831, 14.478], [3.737, 7.708, 23.4], [7.238, 2.458, 23.403], [9.036, 9.897, 19.256], [0.365, 0.828, 19.373], [2.076, 2.97, 17.897], [8.989, 8.856, 22.976], [0.239, 7.708, 23.399], [0.239, 10.15, 23.35], [9.029, 5.861, 18.003], [1.981, 4.573, 19.263], [1.999, 6.064, 17.895], [3.618, 8.731, 19.25], [8.913, 0.816, 17.687], [7.292, 0.732, 19.76], [1.541, 8.704, 17.485], [0.237, 4.9, 23.348], [1.989, 3.606, 22.974], [5.493, 4.589, 15.684], [3.692, 0.746, 19.75], [8.619, 3.295, 17.435], [7.238, 10.148, 23.35], [3.809, 5.991, 19.743], [7.125, 3.402, 19.559], [8.99, 4.859, 21.39], [2.619, 0.456, 17.414], [1.989, 10.108, 21.393], [5.489, 4.86, 21.392], [5.489, 2.135, 21.587], [1.867, 4.099, 14.266], [5.489, 3.606, 22.975], [7.238, 6.271, 21.874], [3.866, 7.998, 16.092], [5.611, 8.066, 18.022], [3.826, 3.429, 19.567], [1.989, 2.134, 21.585], [0.912, 1.966, 15.571], [3.738, 2.459, 23.4], [3.738, 1.019, 21.876], [5.41, 4.61, 19.25], [7.239, 7.707, 23.402], [1.987, 4.859, 21.391], [1.988, 8.855, 22.975], [8.992, 8.422, 17.866], [4.133, 5.437, 14.55], [0.237, 6.27, 21.873], [5.489, 8.856, 22.976], [0.237, 1.02, 21.875], [1.988, 7.386, 21.583], [3.738, 10.15, 23.351], [0.268, 8.74, 19.636], [2.819, 5.744, 12.351], [1.928, 9.893, 19.21], [1.676, 6.743, 14.462], [7.237, 1.02, 21.876], [3.738, 6.271, 21.874], [5.519, 9.7, 19.326], [4.74, 5.574, 11.75], [6.945, 0.54, 11.396], [0.283, 5.937, 19.789], [0.176, 4.191, 16.459], [5.586, 3.162, 17.496], [7.186, 1.922, 18.088], [4.704, 5.414, 17.436], [8.94, 6.313, 14.092], [0.086, 3.472, 19.275], [4.716, 3.564, 11.498], [6.494, 6.288, 12.633], [2.601, 1.837, 11.836], [1.277, 9.529, 14.683], [2.741, 9.534, 15.997], [9.693, 3.507, 14.234], [1.51, 0.88, 13.731], [8.046, 10.268, 14.336], [3.755, 7.144, 17.905], [7.313, 9.647, 12.67], [7.046, 5.948, 16.534], [5.559, 0.622, 17.854], [7.091, 5.955, 19.672], [7.392, 7.255, 18.117]]}, "notes_on_the_results": {"known_limit": "Where our DFT code holds a lanthanide's 4f shell in the core, it uses pslibrary's PAW files with an added f projector. That projector was set by agreement with VASP, so a repeat in VASP isn't wholly independent. "}, "run_times": ["melt and quench of 2 cells with the learned potential PET-MAD, 64 runs (167 atoms): 2,134 to 5,450 s each on 4 vCPUs (AMD EPYC, Intel Xeon).", "r²SCAN relaxation in our DFT code, 127 runs (167 atoms): 148 to 1,973 s each on 16 vCPUs (AMD EPYC, Intel Xeon).", "HSE06 single point in our DFT code, 4 runs (167 atoms): 492 to 807 s each on 16 vCPUs (AMD EPYC)."]}